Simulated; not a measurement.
{"material": "amorphous SiO₂/largely crystalline HfO₂ with an oxide layer of 75% W and 25% Lu", "family": "dipole layers between amorphous silica and largely crystalline hafnia", "design": {"dopant": "Lu", "codopant": "W", "share": 75}, "added_cations_1e14_per_cm2": {"Lu": 1.81, "W": 5.44}, "method": "Learned potentials made this structure. NEP89 quenched the two films, and PET-MAD relaxed them, and then, with every mass set to 25 u, melted the middle of the stack at 5000 K, held it at 3200 K for 4.5 ps, cooled it to 1400 K in 9 ps and then to 100 K, and relaxed it. r²SCAN at 500 eV (PAW, Γ point, dipole correction) then relaxed it for up to 12 steps, towards 0.12 eV/Å. Atoms tagged 0 stayed where the potentials put them, and those tagged 2 moved as one body. The undoped stacks' and crystalline oxides' values were calculated beforehand in the DFT code, with the same PAW files. A threshold shift is the vacuum step of a blank, which is the same stack with a layer of HfO₂, less this stack's.", "check_against_measurements": "This method missed its check: for six elements, differences between mean shifts were 0.32 V off, where 0.25 was allowed and predicting no change gives 0.44. That supports a large change's direction, and not its size. The other quantities are unchecked. No measured shift was compared for Lu. No measured shift was compared for W.", "limits": "There is no silicon channel, gate metal or fixed charge, and the layer was put at the interface by hand. The potentials have no explicit long-range electrostatics. PET-MAD's energies favour large dipoles more than r²SCAN's do, so it probably exaggerates differences between layers. The slab's free faces can set its gap. The melt's height is fixed by an assumed volume for each oxide, which the added thickness mostly repeats.", "note": "This is one small glass. Its step scatters from glass to glass by 0.6 to 1.2 V, depending on the layer, so only the mean of many is a prediction. A state's shares are as the DFT code divides it among the atoms, and another division would give other shares.", "zero_of_the_shifts": "The blank only adds HfO₂ to HfO₂, which should shift nothing, yet its vacuum step lies 0.26 ± 0.05 V from that of the stack with no layer, for an unknown cause. So the zero of these shifts is unsure by about that much, and those from the blank were mostly more negative than the measured ones. This layer's mean shift is negative from the blank and positive from the stack with no layer, so the calculation doesn't show which way it moves a threshold.", "threshold_shift_of_all_cells_V": {"mean": -0.038, "standard_error": 0.074, "cells": 126, "mean_from_the_stack_with_no_layer": 0.243}, "r2SCAN": {"vacuum_step_hafnia_less_silica_eV": -0.672, "slab_gap_eV": 2.18, "highest_filled_state_shares": {"O": 0.95, "Si": 0.0, "Hf": 0.05, "W": 0.0, "Lu": 0.0}, "lowest_empty_state_shares": {"O": 0.38, "Si": 0.0, "Hf": 0.04, "W": 0.58, "Lu": 0.01}, "threshold_shift_V": -1.233, "largest_force_left_eV_per_angstrom": 0.051, "dopants": {"Lu": {"effective_coordination_number": 5.84, "oxygen_bond_angstrom": 2.223, "share_of_its_oxygens_on_Si": 0.0, "share_of_its_oxygens_on_Hf": 0.85}, "W": {"effective_coordination_number": 4.73, "oxygen_bond_angstrom": 1.844, "share_of_its_oxygens_on_Si": 0.04, "share_of_its_oxygens_on_Hf": 0.7}}, "Si_O_Si_bridges": 47, "oxygens_on_one_Si": 2, "O_O_bonds": 0}, "structure_from_the_learned_potentials": {"cell_angstrom": [10.5, 10.5, 30.0], "elements": "O O O O O Si O Si O O O O Si O Si O Si O Si O O O O Si O Si Si Si O Si O O O Si O Si Si O Si Si O O Si O O Si O Si O O O O O O O Si Si O O O O Si O O O O O O Si O O Si O Hf O O O O Hf Hf O O Hf O O Hf O O Hf O Hf O O O O O Hf O Hf O O O O O O O Hf O O O Hf Hf Hf O O Hf O Hf Hf O O O Hf Hf Hf O O O O O O Hf Hf Hf O O Hf O O O O O O Hf O O O O O O O O O W O W Lu O O O Lu O O O O O W O W W W O O", "tags": "00010111010101100110000000010110111000000010110111001100010111111011110112222121121122112121222212112222122121122112121222111122211211121111121211111111111111111111111111111", "positions_angstrom": [[1.98, 3.914, 7.771], [7.871, 2.614, 7.888], [5.545, 5.747, 6.393], [4.594, 7.56, 9.663], [4.013, 0.08, 5.812], [1.196, 1.243, 11.677], [3.161, 4.822, 10.137], [0.659, 3.941, 12.969], [9.98, 6.447, 5.011], [8.511, 1.95, 12.577], [4.756, 4.007, 8.16], [5.354, 0.72, 11.834], [0.583, 4.335, 8.5], [6.49, 9.387, 10.049], [3.726, 8.205, 10.871], [0.914, 9.46, 8.75], [7.845, 2.907, 6.274], [0.725, 2.751, 11.867], [2.102, 10.408, 9.299], [8.814, 4.104, 5.752], [8.344, 1.584, 5.438], [6.611, 7.559, 8.07], [1.002, 4.284, 5.357], [5.262, 9.753, 6.429], [1.362, 9.98, 6.236], [8.335, 0.04, 5.96], [10.143, 5.045, 5.851], [8.839, 0.634, 11.67], [5.351, 8.254, 5.805], [5.551, 4.327, 12.42], [10.409, 0.26, 12.055], [2.798, 0.661, 8.064], [9.599, 4.387, 12.789], [6.106, 9.812, 11.563], [2.722, 1.148, 12.318], [9.176, 7.733, 5.649], [5.084, 4.227, 6.591], [10.095, 8.07, 6.946], [2.203, 3.553, 6.183], [0.196, 9.522, 7.301], [6.27, 3.27, 6.023], [4.989, 9.603, 8.016], [4.146, 1.798, 11.789], [9.394, 0.018, 7.216], [8.761, 1.082, 10.074], [4.422, 3.928, 9.751], [2.123, 1.965, 5.878], [1.994, 5.612, 10.886], [8.34, 9.658, 16.457], [5.539, 4.538, 10.797], [6.756, 10.362, 6.3], [8.835, 9.25, 5.032], [2.547, 7.136, 11.163], [4.904, 8.696, 11.967], [10.26, 2.956, 8.673], [2.582, 0.539, 6.465], [6.294, 7.138, 6.522], [3.062, 9.579, 10.302], [7.734, 7.048, 5.841], [5.184, 5.564, 13.443], [8.39, 3.57, 10.458], [8.431, 3.513, 12.098], [7.085, 4.048, 12.775], [1.623, 5.112, 12.386], [1.405, 1.087, 10.107], [10.331, 5.324, 7.454], [4.112, 2.395, 10.262], [0.764, 5.261, 9.853], [8.797, 2.521, 9.254], [4.566, 3.057, 12.75], [3.7, 4.014, 5.774], [5.693, 8.514, 8.965], [10.332, 0.856, 15.504], [1.761, 7.307, 23.462], [5.258, 0.624, 24.989], [0.01, 0.938, 23.163], [5.257, 3.432, 24.927], [8.408, 2.521, 21.301], [8.761, 2.057, 23.456], [6.933, 8.261, 16.95], [8.723, 10.11, 21.193], [1.758, 0.625, 24.984], [5.186, 0.92, 19.675], [6.793, 2.582, 19.429], [5.262, 8.685, 24.935], [5.262, 7.308, 23.466], [10.02, 5.759, 15.085], [1.766, 10.052, 21.099], [3.511, 9.973, 24.561], [10.122, 5.277, 20.228], [0.012, 9.975, 24.559], [7.186, 5.305, 15.322], [3.51, 0.939, 23.169], [8.761, 5.872, 24.986], [5.256, 5.871, 24.989], [7.014, 8.716, 22.984], [8.448, 1.216, 15.94], [0.01, 6.191, 23.167], [1.33, 2.151, 16.006], [5.384, 7.47, 21.264], [1.759, 5.871, 24.982], [3.51, 6.192, 23.166], [1.757, 3.432, 24.922], [7.01, 6.192, 23.174], [4.695, 4.552, 15.931], [3.504, 3.461, 22.972], [0.008, 4.721, 24.551], [5.233, 9.995, 21.116], [0.01, 8.712, 22.981], [10.44, 0.041, 19.491], [1.846, 0.998, 19.712], [3.506, 4.721, 24.553], [5.259, 2.057, 23.46], [7.004, 10.491, 19.371], [5.352, 9.665, 16.949], [7.012, 9.974, 24.565], [5.261, 2.251, 21.298], [1.759, 2.056, 23.453], [8.671, 1.121, 19.799], [1.764, 8.683, 24.93], [8.759, 3.433, 24.925], [0.005, 3.462, 22.968], [8.873, 6.61, 19.276], [3.571, 3.639, 20.863], [0.058, 8.894, 20.887], [5.2, 1.646, 17.557], [7.008, 3.466, 22.974], [7.01, 0.942, 23.175], [8.762, 8.684, 24.938], [4.491, 4.65, 19.067], [7.021, 7.776, 19.121], [7.008, 4.722, 24.558], [5.26, 6.446, 19.4], [3.429, 8.766, 20.829], [8.741, 7.531, 21.179], [8.765, 0.626, 24.986], [7.007, 8.971, 20.897], [2.065, 2.269, 21.32], [2.08, 4.687, 19.887], [1.696, 7.613, 21.327], [7.474, 5.09, 19.985], [3.519, 8.715, 22.979], [8.337, 6.732, 17.172], [8.762, 7.311, 23.467], [6.324, 7.722, 15.128], [1.088, 3.359, 14.406], [5.378, 4.709, 21.348], [8.857, 1.33, 17.787], [9.784, 4.962, 17.843], [5.581, 6.608, 17.234], [10.192, 8.066, 18.964], [0.066, 2.588, 19.565], [1.468, 0.88, 17.61], [4.874, 0.654, 16.055], [1.798, 8.456, 13.561], [2.646, 8.508, 15.033], [10.44, 9.818, 17.412], [3.504, 10.302, 19.337], [1.448, 8.651, 16.334], [7.669, 10.045, 12.112], [3.836, 3.457, 17.51], [3.519, 2.297, 19.324], [3.36, 1.862, 15.825], [1.567, 3.642, 17.427], [3.712, 7.535, 19.275], [3.728, 9.996, 14.964], [8.838, 5.12, 16.114], [6.35, 1.082, 15.166], [0.543, 4.219, 19.109], [5.404, 6.07, 15.279], [6.851, 3.654, 20.902], [8.839, 3.285, 15.882], [3.684, 7.018, 15.197]]}, "structure_after_r2SCAN": {"cell_angstrom": [10.5, 10.5, 30.0], "elements": "O O O O O Si O Si O O O O Si O Si O Si O Si O O O O Si O Si Si Si O Si O O O Si O Si Si O Si Si O O Si O O Si O Si O O O O O O O Si Si O O O O Si O O O O O O Si O O Si O Hf O O O O Hf Hf O O Hf O O Hf O O Hf O Hf O O O O O Hf O Hf O O O O O O O Hf O O O Hf Hf Hf O O Hf O Hf Hf O O O Hf Hf Hf O O O O O O Hf Hf Hf O O Hf O O O O O O Hf O O O O O O O O O W O W Lu O O O Lu O O O O O W O W W W O O", "tags": "00010111010101100110000000010110111000000010110111001100010111111011110112222121121122112121222212112222122121122112121222111122211211121111121211111111111111111111111111111", "positions_angstrom": [[1.98, 3.914, 7.771], [7.871, 2.614, 7.888], [5.545, 5.747, 6.393], [4.612, 7.605, 9.691], [4.013, 0.08, 5.812], [1.138, 1.349, 11.642], [3.159, 4.939, 10.08], [0.566, 4.107, 12.802], [9.98, 6.447, 5.011], [8.459, 2.08, 12.573], [4.756, 4.007, 8.16], [5.295, 0.816, 11.785], [0.583, 4.335, 8.5], [6.485, 9.431, 10.064], [3.72, 8.287, 10.86], [0.914, 9.46, 8.75], [7.845, 2.907, 6.274], [0.675, 2.874, 11.747], [2.078, 10.438, 9.299], [8.814, 4.104, 5.752], [8.344, 1.584, 5.438], [6.611, 7.559, 8.07], [1.002, 4.284, 5.357], [5.262, 9.753, 6.429], [1.362, 9.98, 6.236], [8.335, 0.04, 5.96], [10.143, 5.045, 5.851], [8.787, 0.74, 11.689], [5.351, 8.254, 5.805], [5.479, 4.447, 12.35], [10.355, 0.397, 12.081], [2.798, 0.661, 8.064], [9.518, 4.555, 12.6], [6.061, 9.905, 11.557], [2.653, 1.272, 12.298], [9.176, 7.733, 5.649], [5.084, 4.227, 6.591], [10.095, 8.07, 6.946], [2.203, 3.553, 6.183], [0.196, 9.522, 7.301], [6.27, 3.27, 6.023], [4.989, 9.603, 8.016], [4.083, 1.897, 11.764], [9.394, 0.018, 7.216], [8.728, 1.141, 10.088], [4.38, 3.982, 9.724], [2.123, 1.965, 5.878], [1.979, 5.722, 10.808], [8.16, 9.98, 16.204], [5.526, 4.574, 10.725], [6.756, 10.362, 6.3], [8.835, 9.25, 5.032], [2.508, 7.243, 11.08], [4.866, 8.794, 11.975], [10.26, 2.956, 8.673], [2.582, 0.539, 6.465], [6.294, 7.138, 6.522], [3.08, 9.666, 10.291], [7.734, 7.048, 5.841], [5.069, 5.77, 13.214], [8.307, 3.625, 10.393], [8.335, 3.628, 12.026], [7.004, 4.149, 12.74], [1.584, 5.252, 12.3], [1.344, 1.108, 10.084], [10.331, 5.324, 7.454], [4.013, 2.469, 10.236], [0.746, 5.302, 9.813], [8.782, 2.556, 9.246], [4.503, 3.172, 12.704], [3.7, 4.014, 5.774], [5.714, 8.534, 8.973], [10.152, 1.138, 15.266], [1.557, 7.656, 23.172], [5.054, 0.973, 24.7], [-0.194, 1.286, 22.873], [5.053, 3.78, 24.638], [8.204, 2.88, 20.999], [8.557, 2.406, 23.167], [6.751, 8.61, 16.669], [8.521, 10.468, 20.923], [1.554, 0.973, 24.695], [4.993, 1.26, 19.402], [6.562, 2.97, 19.136], [5.058, 9.033, 24.646], [5.058, 7.657, 23.176], [9.845, 6.105, 14.799], [1.565, 10.39, 20.829], [3.307, 10.322, 24.271], [9.895, 5.596, 19.965], [-0.192, 10.324, 24.269], [7.026, 5.675, 15.05], [3.306, 1.288, 22.88], [8.557, 6.221, 24.697], [5.052, 6.22, 24.699], [6.81, 9.065, 22.694], [8.274, 1.55, 15.655], [-0.194, 6.54, 22.877], [1.153, 2.394, 15.824], [5.177, 7.827, 20.976], [1.555, 6.22, 24.693], [3.306, 6.54, 22.877], [1.553, 3.78, 24.632], [6.806, 6.541, 22.884], [4.582, 4.849, 15.696], [3.3, 3.81, 22.682], [-0.196, 5.069, 24.262], [5.048, 10.356, 20.848], [-0.194, 9.06, 22.691], [10.232, 0.356, 19.216], [1.649, 1.322, 19.452], [3.302, 5.07, 24.263], [5.055, 2.406, 23.17], [6.815, 10.846, 19.093], [5.169, 10.002, 16.762], [6.808, 10.323, 24.275], [5.067, 2.608, 21.015], [1.555, 2.405, 23.164], [8.492, 1.465, 19.518], [1.56, 9.031, 24.641], [8.555, 3.782, 24.636], [-0.199, 3.811, 22.679], [8.664, 6.945, 18.99], [3.372, 3.979, 20.588], [-0.139, 9.226, 20.607], [5.049, 2.019, 17.282], [6.804, 3.814, 22.684], [6.806, 1.291, 22.886], [8.558, 9.032, 24.649], [4.268, 5.01, 18.786], [6.82, 8.127, 18.833], [6.804, 5.071, 24.268], [5.071, 6.783, 19.141], [3.239, 9.101, 20.539], [8.544, 7.878, 20.88], [8.561, 0.974, 24.697], [6.815, 9.332, 20.614], [1.864, 2.621, 21.029], [1.872, 5.018, 19.609], [1.499, 7.952, 21.023], [7.256, 5.457, 19.701], [3.315, 9.064, 22.69], [8.124, 7.062, 16.895], [8.558, 7.659, 23.177], [6.115, 8.07, 14.858], [0.941, 3.601, 14.262], [5.17, 5.064, 21.063], [8.66, 1.682, 17.504], [9.613, 5.319, 17.558], [5.39, 6.934, 16.952], [9.998, 8.38, 18.667], [-0.139, 2.912, 19.301], [1.291, 1.112, 17.374], [4.716, 0.975, 15.834], [1.744, 8.831, 13.187], [2.5, 8.811, 14.71], [10.243, 10.083, 17.134], [3.318, 10.635, 19.074], [1.244, 8.966, 15.952], [7.608, 10.169, 12.136], [3.617, 3.803, 17.249], [3.33, 2.624, 19.045], [3.18, 2.135, 15.592], [1.363, 3.924, 17.187], [3.525, 7.87, 18.981], [3.595, 10.273, 14.727], [8.675, 5.462, 15.838], [6.183, 1.37, 14.908], [0.334, 4.551, 18.853], [5.233, 6.389, 15.043], [6.646, 4.007, 20.619], [8.646, 3.628, 15.608], [3.482, 7.278, 14.88]]}, "run_times": ["melt and quench of 2 cells with the learned potential PET-MAD, 64 runs (173 atoms): 2,756 to 6,761 s each on 4 vCPUs (AMD EPYC, Intel Xeon).", "r²SCAN relaxation, 127 runs (173 atoms): 136 to 1,190 s each on 16 vCPUs (AMD EPYC, Intel Xeon).", "HSE06 single point, 4 runs (173 atoms): 491 to 932 s each on 16 vCPUs (AMD EPYC, Intel Xeon)."]}